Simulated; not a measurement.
{"formula": "CsPb", "space_group": "I4_1/acd", "property": "band gap under pressure", "method": {"name": "r²SCAN, from cells of slightly less and more volume with the shape and atoms relaxed, at 0 K", "program": "dft", "known_error": "In our tests of r²SCAN on nine mostly stiff crystals without moments, the gap's dE/d ln V was on average 1.0 eV from the measured one and its dE/dP 7 meV per GPa, though a soft crystal's error per GPa can be many times that."}, "notes": ["The slopes leave out spin–orbit coupling, which can change them."], "caution": "The crystal's structure or ground state is in some doubt; see the notes after the results.", "values": {"gap_slope_with_pressure_meV_per_GPa": -180, "gap_slope_with_log_volume_eV": 1.91, "least_direct_gap_slope_with_log_volume_eV": 1.91, "hydrostatic_bulk_modulus_GPa": 10.6}, "structure": {"origin_choice": 2, "cell": {"a": 12.432, "c": 20.295}, "sites": [["Cs", "16e", 0.1412, 0, 0.25], ["Cs", "16f", 0.1194, 0.3694, 0.125], ["Pb", "32g", 0.0616, 0.1417, 0.4293]], "relaxed_in": "r²SCAN", "starting_structure": "a calculated one from the Open Quantum Materials Database"}, "ground_state": {"method": "r²SCAN", "program": "dft", "energy_above_hull_meV_per_atom": 0, "band_gap_eV": 0.73, "band_gap_with_spin_orbit_eV": 0.65, "magnetic_order": "none"}, "notes_on_the_results": {"notes": ["With 2% less and more volume (steps of 0.02 in ln V), and the shape and atoms relaxed, the pressure changes by +0.22 and −0.20 GPa, which is a bulk modulus of 10.6 GPa. Each 1% of volume changes a by 0.36% and c by 0.28%.", "The r²SCAN gap changes by −39 meV when squeezed and by +38 meV when stretched, so dE/d ln V is 1.91 eV and dE/dP is −180.2 meV per GPa.", "The gap stays direct, so the least direct gap has nearly the same slope.", "The remaining notes are on the crystal's structure and ground state.", "The ground state's band edges weren't searched for again with spin–orbit coupling, so its gap with that may be too wide.", "Spin–orbit coupling narrows the gap in r²SCAN little, if at all. In our tests on such compounds of Pb, Bi or Po, that gap was typically 20 to 30% narrower than HSE06's, which may itself be too wide."]}, "run_times": {"this_property": ["r²SCAN relaxation in a fixed cell, 5 runs (32 atoms, 3×3×3 k-mesh): from 16 s (2 steps) to 31 s (1 step) on 16 vCPUs, summing to 2.0 min.", "r²SCAN single point with band energies, 3 runs (32 atoms, 16 k-points, bands at 10 k-points): 14 to 16 s each on 16 vCPUs (AMD EPYC), summing to 45 s.", "Together these used 43 vCPU-minutes."]}}